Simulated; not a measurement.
{"formula": "C7H6ClNS", "space_group": "P2_1/c", "property": "electric field gradients and quadrupole couplings", "method": {"name": "r²SCAN+rVV10", "program": "dft", "known_error": "In our tests on 74 crystals, 83 quadrupole couplings of various elements lay typically 10% from the measured ones, and within 25% four times in five, though small ones can be far off."}, "notes": ["The gradients are for atoms at rest. Vzz is the tensor's principal value of largest size. A coupling is the size of eQVzz/h, for the isotope's tabulated quadrupole moment Q (Stone, IAEA, INDC(NDS)-0833, 2021). A site's number counts its element's sites in the structure's order.", "Our tests had no ²H, and no ¹⁴N in a molecule. Where water or a CH₃, NH₃ or NH₄ group turns, a measured coupling is an average, and can be far smaller.", "The remaining notes are on the crystal's structure and ground state.", "In a crystal of molecules, the gap in r²SCAN+rVV10 was typically 35 to 45% narrower than by G₀W₀ in our tests."], "caution": "Some of these results are doubtful; see the notes after them.", "values": {"sites": {"C1": {"Vzz_1e21_V_per_m2": 2.45, "asymmetry": 0.24}, "C2": {"Vzz_1e21_V_per_m2": -3.73, "asymmetry": 0.46}, "C3": {"Vzz_1e21_V_per_m2": 3.15, "asymmetry": 0.06}, "C4": {"Vzz_1e21_V_per_m2": 2.53, "asymmetry": 0.27}, "C5": {"Vzz_1e21_V_per_m2": 1.95, "asymmetry": 0.74}, "C6": {"Vzz_1e21_V_per_m2": 3.2, "asymmetry": 0.09}, "C7": {"Vzz_1e21_V_per_m2": 3.77, "asymmetry": 0.33}, "H1": {"Vzz_1e21_V_per_m2": 2.88, "asymmetry": 0.07, "isotope": "2H", "quadrupole_coupling_size_MHz": 0.199, "highest_NQR_line_MHz": 0.153}, "H2": {"Vzz_1e21_V_per_m2": 2.87, "asymmetry": 0.07, "isotope": "2H", "quadrupole_coupling_size_MHz": 0.198, "highest_NQR_line_MHz": 0.152}, "H3": {"Vzz_1e21_V_per_m2": 2.84, "asymmetry": 0.07, "isotope": "2H", "quadrupole_coupling_size_MHz": 0.196, "highest_NQR_line_MHz": 0.15}, "H4": {"Vzz_1e21_V_per_m2": 3.04, "asymmetry": 0.18, "isotope": "2H", "quadrupole_coupling_size_MHz": 0.21, "highest_NQR_line_MHz": 0.167}, "H5": {"Vzz_1e21_V_per_m2": 3.18, "asymmetry": 0.16, "isotope": "2H", "quadrupole_coupling_size_MHz": 0.219, "highest_NQR_line_MHz": 0.174}, "H6": {"Vzz_1e21_V_per_m2": 2.85, "asymmetry": 0.04, "isotope": "2H", "quadrupole_coupling_size_MHz": 0.197, "highest_NQR_line_MHz": 0.149}, "N": {"Vzz_1e21_V_per_m2": -5.13, "asymmetry": 0.43, "isotope": "14N", "quadrupole_coupling_size_MHz": 2.54, "highest_NQR_line_MHz": 2.18}, "S": {"Vzz_1e21_V_per_m2": 18.1, "asymmetry": 0.86, "isotope": "33S", "quadrupole_coupling_size_MHz": 30.4, "highest_NQR_line_MHz": 17.0}, "Cl": {"Vzz_1e21_V_per_m2": 34.6, "asymmetry": 0.15, "Vzz_axis": "towards a neighbouring C", "isotope": "35Cl", "quadrupole_coupling_size_MHz": 68.4, "highest_NQR_line_MHz": 34.3}}}, "structure": {"cell": {"a": 7.777, "b": 9.097, "c": 10.642, "beta": 99.13}, "sites": [["C", "4e", 0.106, 0.0709, 0.3665], ["C", "4e", 0.1647, 0.1712, 0.4621], ["C", "4e", 0.1632, 0.5733, 0.88], ["C", "4e", 0.2783, 0.1297, 0.5706], ["C", "4e", 0.2793, 0.618, 0.9874], ["C", "4e", 0.3354, 0.5144, 0.0822], ["C", "4e", 0.3447, 0.7297, 0.4987], ["H", "4e", 0.0153, 0.1041, 0.2833], ["H", "4e", 0.1137, 0.6514, 0.8063], ["H", "4e", 0.3224, 0.2098, 0.644], ["H", "4e", 0.3356, 0.7115, 0.3063], ["H", "4e", 0.397, 0.5535, 0.3948], ["H", "4e", 0.4294, 0.5474, 0.1636], ["N", "4e", 0.3437, 0.6563, 0.391], ["S", "4e", 0.4155, 0.6509, 0.6404], ["Cl", "4e", 0.0938, 0.1484, 0.9473]], "relaxed_in": "r²SCAN+rVV10", "starting_structure": "a measured one from the Crystallography Open Database"}, "ground_state": {"method": "r²SCAN+rVV10", "program": "dft", "energy_above_hull_meV_per_atom": 245, "magnetic_order": "none"}, "notes_on_the_results": {"notes": ["By Löwdin's projections, Cl's p orbital along the axis of Vzz holds 1.27 electrons, and the two across it 1.93 each on average. These counts move charge from anions to cations, so they compare only between sites with like neighbours, and to about 0.03 electron. In our tests such counts followed large changes of a gradient, but not always those of about 10%.", "Where the asymmetry is near 1, Vzz's sign and axis say little.", "The remaining notes are on the crystal's structure and ground state.", "Its volume ends 7% smaller than in the measured structure from which it began. The calculation leaves out thermal and zero-point expansion."]}, "run_times": {"this_property": ["r²SCAN+rVV10 single point with electric field gradients (64 atoms, 48 k-points): 28 s on 16 vCPUs (Intel Xeon).", "r²SCAN+rVV10 single point (64 atoms, 48 k-points): 19 s on 16 vCPUs (AMD EPYC).", "Together these used 13 vCPU-minutes."]}}